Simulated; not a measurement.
{"formula": "NaSrSb", "space_group": "P-62m", "property": "band gap under pressure", "method": {"name": "r²SCAN+rVV10, from cells of slightly less and more volume with the shape and atoms relaxed, at 0 K", "program": "dft", "known_error": "In our tests of r²SCAN on nine mostly stiff crystals without moments, the gap's dE/d ln V was on average 1.0 eV from the measured one and its dE/dP 7 meV per GPa, though a soft crystal's error per GPa can be many times that."}, "notes": ["The slopes leave out spin–orbit coupling, which can change them.", "The remaining notes are on the crystal's structure and ground state.", "The gap in r²SCAN+rVV10 is typically 20 to 30% too narrow, by our tests.", "With spin–orbit coupling a gap in r²SCAN+rVV10 is usually too narrow, so it needn't be nearer the real one than the gap without."], "caution": "Some of these results are doubtful; see the notes after them.", "structure": {"cell": {"a": 8.21, "c": 4.85}, "sites": [["Na", "3f", 0.241, 0, 0], ["Sr", "3g", 0.5819, 0, 0.5], ["Sb", "1b", 0, 0, 0.5], ["Sb", "2c", "1/3", "2/3", 0]], "relaxed_in": "r²SCAN+rVV10", "starting_structure": "a calculated one, made by putting other elements into a structure from the Materials Project or the Crystallography Open Database and relaxing it with the learned potential PET-OMat"}, "values": {"gap_slope_with_pressure_meV_per_GPa": null, "gap_slope_with_log_volume_eV": null, "least_direct_gap_slope_with_log_volume_eV": null, "hydrostatic_bulk_modulus_GPa": 32.4}, "ground_state": {"method": "r²SCAN+rVV10", "program": "dft", "energy_above_hull_meV_per_atom": 0, "band_gap_eV": 1.41, "band_gap_with_spin_orbit_eV": 1.28, "magnetic_order": "none"}, "notes_on_the_results": {"notes": ["With 2% less and more volume (steps of 0.02 in ln V), and the shape and atoms relaxed, the pressure changes by +0.68 and −0.62 GPa, which is a bulk modulus of 32.4 GPa. Each 1% of volume changes a by 0.37% and c by 0.26%.", "The r²SCAN+rVV10 gap changes by −7 meV when squeezed and by −3 meV when stretched. Those make no single slope. The squeezed side alone gives a dE/d ln V of 0.36 eV and the stretched side −0.13, and neither counts as a result.", "The least direct gap changes by −7 meV when squeezed and by −3 meV when stretched. Those make no single slope. The squeezed side alone gives a dE/d ln V of 0.36 eV and the stretched side −0.13, and neither counts as a result."]}, "run_times": {"this_property": ["r²SCAN+rVV10 relaxation in a fixed cell, 5 runs (9 atoms, 200 k-points): from 12 s (1 step) to 18 s (2 steps) on 16 vCPUs (Intel Xeon), summing to 74 s.", "r²SCAN+rVV10 single point with band energies, 3 runs (9 atoms, 45 k-points, bands at 24 k-points): 34 to 36 s each on 4 vCPUs (Intel Xeon), summing to 1.8 min.", "Together these used 27 vCPU-minutes."]}}